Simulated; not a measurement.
{"formula": "ZrTiI6", "space_group": "C2/m", "property": "magnetic ground state among collinear orders", "method": {"name": "r²SCAN+U+rVV10 (U = 1.4 eV on Ti)", "program": "dft", "known_error": "On oxides and halides with a U in our tests, it told rightly whether a magnet has a net moment or is an antiferromagnet in 158 of 184, missed measured ordered moments by 0.3 μB on average, and gave an order to 10 of 11 that really have none. Its competing phases and elements may have used any of our builds. Put on one zero, their energies agreed within 0.13 meV per atom in nine of ten, but about one magnetic run in fifty ended in another state."}, "notes": ["The moments are spins alone, and a site's is that within a sphere whose radius is about 0.4 of its atom's shortest bond.", "The values with spin–orbit coupling rest on a further run, with no atom moved and the spins started along c. All the others leave it out.", "In our tests on five chlorides and bromides, the gap in r²SCAN with a U was up to 1.5 eV too narrow.", "With a U, an order of the d orbitals can distort a crystal far more than it really does."], "caution": "Some of these results are doubtful; see the notes after them.", "values": {"magnetic_order": "antiferromagnetic", "kind_of_order_is_decided_in_this_method": true, "net_moment_μB_per_formula_unit": 0.0, "site_moments_μB": {"Ti": [1.48, -1.48]}, "with_spin_orbit": {"sizes_of_spin_moments_μB": {"Ti": 1.48}}, "without_it_on_the_same_k_points": {"sizes_of_spin_moments_μB": {"Ti": 1.48}}, "list_of_orders": [{"order": "the ground state's order (spins opposed in all of the Ti–Ti pairs at 6.81 Å and none at 7.22 Å)", "energy_meV_per_magnetic_atom": -49}, {"order": "spins opposed in all of the Ti–Ti pairs at 6.81 Å and 2/3 at 7.22 Å", "energy_meV_per_magnetic_atom": -48}, {"order": "spins opposed in none of the Ti–Ti pairs at 6.81 Å and 2/3 at 7.22 Å", "energy_meV_per_magnetic_atom": -0.3}, {"order": "parallel spins", "energy_meV_per_magnetic_atom": 0}]}, "structure": {"cell": {"a": 7.219, "b": 12.503, "c": 6.771, "beta": 90.21}, "sites": [["Zr", "2a", 0, 0, 0], ["Ti", "2c", 0, 0, 0.5], ["I", "4i", 0.323, 0, 0.2469], ["I", "8j", 0.1597, 0.1617, 0.751]], "relaxed_in": "r²SCAN+U+rVV10 (U = 1.4 eV on Ti)", "starting_structure": "a calculated one from the Open Quantum Materials Database"}, "ground_state": {"method": "r²SCAN+U+rVV10", "program": "dft", "energy_above_hull_meV_per_atom": 0}, "notes_on_the_results": {"notes": ["By their coarse meshes of k-points, the list's energies can be several meV off.", "The crystal's structure is within 0.1 Å of space group P-31m.", "The crystal's relaxation began in space group P-31m with 8 atoms in the primitive cell, and didn't keep that symmetry.", "Spins are opposed in all of the Ti–Ti pairs at 6.77 Å and in none at 7.22 Å. The spins form alternating (001) layers, 6.8 Å apart. With its spins parallel, the net moment is 2.00 μB per formula unit, which counts the spin outside the spheres too.", "This is the lowest state found from 11 collinear starts. The list's distances and energies, per Ti, are from rougher runs with fewer k-points, on the structure relaxed from parallel spins. With the two compared states relaxed and with the full k-points, this state lies 50 meV per Ti below parallel spins. The list leaves out the state without moments, which lies at +663.", "The electrons with a U may settle in several states, and this is the lowest that a search found in this cell. The orbitals with a U have less symmetry than the starting structure, and the atoms were free to follow. A run that starts from free atoms' orbitals, with high parallel spins, ends instead in a metal with moments of 0.9 μB. That lies 33 meV per atom above the lowest state that a search of the orbitals finds, with both on a starting guess that a learned potential had relaxed and DFT hadn't."]}}